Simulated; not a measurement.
{"formula": "BaCrTeO6", "space_group": "C2", "property": "band gap", "method": {"name": "HSE06, without phonons or spin–orbit coupling, but for the values that name the coupling", "program": "dft", "known_error": "In our tests on 44 magnetic insulators of 3d metals, HSE06 missed the measured gap, mostly an edge of absorption, by 0.7 eV on average, and was usually too wide."}, "notes": ["Whether the gap is direct is judged in the zone of the magnetic cell, which is twice as large as the crystal's primitive cell and folds its bands.", "Excitations within a partly filled d shell can absorb light far below this gap.", "That is with the moments along c, and is only an estimate, since a magnet's band edges may be other states in the two methods.", "The remaining notes are on the crystal's structure and ground state.", "r²SCAN can choose the wrong magnetic order, or give one to a crystal that really has none."], "values": {"band_gap_eV": 2.89, "gap_type": "direct", "least_direct_gap_eV": 2.89, "band_gap_with_spin_orbit_eV": 2.89}, "structure": {"cell": {"a": 5.215, "b": 8.814, "c": 5.781, "beta": 91.28}, "sites": [["Ba", "2a", 0, 0, 0], ["Cr", "2b", 0, 0.6728, 0.5], ["Te", "2b", 0, 0.3308, 0.5], ["O", "4c", 0.1094, 0.4986, 0.6883], ["O", "4c", 0.1949, 0.1919, 0.6893], ["O", "4c", 0.1955, 0.7982, 0.6893]], "relaxed_in": "r²SCAN", "starting_structure": "a calculated one from the Alexandria database"}, "ground_state": {"method": "r²SCAN", "program": "dft", "energy_above_hull_meV_per_atom": 30, "band_gap_eV": 0.93, "band_gap_with_spin_orbit_eV": 0.93, "magnetic_order": "antiferromagnetic"}, "notes_on_the_results": {"notes": ["Spin–orbit coupling doesn't change the gap in r²SCAN on this structure, and so is taken not to change HSE06's."]}, "run_times": {"this_property": ["HSE06 single point with band energies (18 atoms, 36 k-points, bands at 7 k-points, spin-polarised): 98 s on 16 vCPUs (AMD EPYC)."]}}